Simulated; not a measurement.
{"formula": "Fr2BiInI6", "space_group": "Fm-3m", "property": "effective masses", "method": {"name": "r²SCAN+rVV10 without spin–orbit coupling or phonons, as the bare bands' conductivity masses, averaged over each edge's carriers at 300 K", "program": "The DFT code and BoltzTraP2 26.3.1", "known_error": "In our tests against HSE06 with spin–orbit coupling, r²SCAN's mean masses were 8% off for the electrons of 12 semiconductors and 13% off for the holes of nine, which were mostly too light."}, "notes": ["The distance to the next band is the least at one k-point, among the states within 0.1 eV of the edge.", "A density-of-states mass gives the effective density of states at 300 K, and can lie under the conductivity mass where a band isn't parabolic.", "Spin–orbit coupling on its heavy atoms can change the masses markedly.", "The remaining notes are on the crystal's structure and ground state.", "Nearly all the compounds of Fr from which the hull is built are copies of like elements' compounds, so a missing competing phase is likelier than usual.", "The ground state's two gaps alone don't show whether spin–orbit coupling has inverted the bands.", "Without spin–orbit coupling, the gap in r²SCAN+rVV10 of a compound of Pb, Bi or Po can be far wider than the real one, as it is in PbTe and Bi₂Te₃."], "caution": "Some of these results are doubtful; see the notes after them.", "structure": {"cell": {"a": 12.426}, "sites": [["Fr", "8c", 0.25, 0.25, 0.25], ["Bi", "4a", 0, 0, 0], ["In", "4b", 0.5, 0.5, 0.5], ["I", "24e", 0.2468, 0, 0]], "relaxed_in": "r²SCAN+rVV10", "starting_structure": "a guess, made by putting other elements into another crystal's structure, with its cell estimated from like compounds, by learned potentials and a fit to DFT's volumes"}, "values": {"electron_mass_mₑ": 0.22, "electron_density_of_states_mass_mₑ": 0.75, "effective_density_of_conduction_states_at_300_K_per_cm3": 1.6e+19, "conduction_bottom_at": "Γ", "distance_to_the_next_conduction_band_eV": 0.0, "hole_mass_mₑ": 0.036, "hole_density_of_states_mass_mₑ": 0.03, "effective_density_of_valence_states_at_300_K_per_cm3": 1.3e+17, "valence_top_at": "Γ", "distance_to_the_next_valence_band_eV": 2.11}, "ground_state": {"method": "r²SCAN+rVV10", "program": "dft", "energy_above_hull_meV_per_atom": 31, "magnetic_order": "none"}, "notes_on_the_results": {"notes": ["Three bands meet at the conduction bottom, to within 5 meV.", "Spin–orbit coupling may invert these bands, which would make these masses false.", "With spin–orbit coupling the conduction bottom is at X, so the electrons' masses may differ from these.", "With spin–orbit coupling the valence top is at X, so the holes' masses may differ from these."]}, "run_times": {"this_property": ["r²SCAN+rVV10 single point with band energies (10 atoms, 4×4×4 k-mesh, bands at 10 k-points): 60 s on 4 vCPUs (Intel Xeon).", "r²SCAN+rVV10 single point with band energies, 5 runs (10 atoms, 4×4×4 k-mesh): from 25 s (bands at 54 k-points) to 1.8 min (bands at 320 k-points) on 16 vCPUs (Intel Xeon), summing to 5.5 min.", "BoltzTraP2, band interpolation and Boltzmann transport (10 atoms, 4 bands, 413 irreducible k-points): 4 s on 4 vCPUs (AMD EPYC).", "Together these used 93 vCPU-minutes."]}}